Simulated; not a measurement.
{"formula": "Zn11InGa", "space_group": "C2/m", "property": "electric field gradients and quadrupole couplings", "method": {"name": "r²SCAN", "program": "dft", "known_error": "In our tests on 74 crystals, 83 quadrupole couplings of various elements lay typically 10% from the measured ones, and within 25% four times in five, though small ones can be far off."}, "notes": ["The gradients are for atoms at rest. Vzz is the tensor's principal value of largest size. A coupling is the size of eQVzz/h, for the isotope's tabulated quadrupole moment Q (Stone, IAEA, INDC(NDS)-0833, 2021). A site's number counts its element's sites in the structure's order.", "Spin–orbit coupling is left out, which can move the gradients at and beside In. In our tests it moved some heavy elements' by next to nothing, and Bi's in Bi₂Se₃ by over half."], "caution": "Some of these results are doubtful; see the notes after them.", "values": {"sites": {"Zn1": {"Vzz_1e21_V_per_m2": 4.12, "asymmetry": 0.42, "isotope": "67Zn", "quadrupole_coupling_size_MHz": 12.2, "highest_NQR_line_MHz": 3.53}, "Zn2": {"Vzz_1e21_V_per_m2": 4.93, "asymmetry": 0.51, "isotope": "67Zn", "quadrupole_coupling_size_MHz": 14.6, "highest_NQR_line_MHz": 4.17}, "Zn3": {"Vzz_1e21_V_per_m2": -3.26, "asymmetry": 0.53, "isotope": "67Zn", "quadrupole_coupling_size_MHz": 9.61, "highest_NQR_line_MHz": 2.75}, "Zn4": {"Vzz_1e21_V_per_m2": 3.8, "asymmetry": 0.49, "isotope": "67Zn", "quadrupole_coupling_size_MHz": 11.2, "highest_NQR_line_MHz": 3.22}, "In": {"Vzz_1e21_V_per_m2": 10.7, "asymmetry": 0.6, "isotope": "115In", "quadrupole_coupling_size_MHz": 200, "highest_NQR_line_MHz": 32.3}, "Ga": {"Vzz_1e21_V_per_m2": 2.9, "asymmetry": 0.92, "Vzz_axis": "at 86° to its shortest bond (to Zn)", "isotope": "69Ga", "quadrupole_coupling_size_MHz": 12.0, "highest_NQR_line_MHz": 6.79}}}, "structure": {"cell": {"a": 5.882, "b": 11.605, "c": 6.994, "beta": 117.83}, "sites": [["Zn", "2a", 0, 0, 0], ["Zn", "4f", 0.25, 0.25, 0.5], ["Zn", "8j", 0.1171, 0.3871, 0.7242], ["Zn", "8j", 0.1401, 0.174, 0.8474], ["In", "2c", 0, 0, 0.5], ["Ga", "2b", 0, 0.5, 0]], "relaxed_in": "r²SCAN", "starting_structure": "a calculated one from the Alexandria database"}, "ground_state": {"method": "r²SCAN", "program": "dft", "energy_above_hull_meV_per_atom": 91, "magnetic_order": "none"}, "notes_on_the_results": {"notes": ["At Ga, a coarser mesh of k-points changes the gradient by 7%.", "By Löwdin's projections, Ga's p orbital along the axis of Vzz holds 0.97 electrons, and the two across it 1.12 each on average. These counts move charge from anions to cations, so they compare only between sites with like neighbours, and to about 0.03 electron. In our tests an imbalance of under 0.2 electron followed the gradient poorly.", "At Zn1, Zn2, Zn3, Zn4 and In, a coarser mesh of k-points may change the gradient by up to a quarter, or by 0.04 × 10²¹ V/m² where it is small.", "Where the asymmetry is near 1, Vzz's sign and axis say little."]}, "run_times": {"this_property": ["r²SCAN single point with electric field gradients, 2 runs (13 atoms): 18 s (480 k-points) and 20 s (864 k-points) on 16 vCPUs (AMD EPYC).", "r²SCAN single point (13 atoms, 480 k-points): 40 s on 16 vCPUs (Intel Xeon).", "Together these used 21 vCPU-minutes."]}}